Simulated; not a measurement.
{"formula": "GaAlO3", "space_group": "C2/m", "property": "point defect", "of": {"defect": "interstitial O"}, "method": {"name": "HSE06 supercell at one k-point, with the atoms relaxed from where r²SCAN left them after a search in PBEsol, and corrected for its size, with r²SCAN's changes of energy in a larger supercell of 190 atoms", "program": "VASP 6.6.1, with our DFT code for the band gap and the permittivities, and pydefect 0.10.1 for the correction", "known_error": "This sort of defect wasn't checked systematically, but donors' levels deeper than 0.1 eV were 0.3 eV from measured ones on average, and anion vacancies' 0.5 eV; those tests had no larger supercell and no relaxation in the hybrid."}, "notes": ["Charges from +2 to −2 were calculated, in a supercell of 100 atoms whose images lie 10.3 Å apart. There, at one mean-value k-point, away from Γ, VASP relaxed 41 defect structures with PBEsol, and then, with r²SCAN, the best at each charge that the defect held. A relaxation stops, often at its first step in the second functional, once it is predicted to gain under 4 meV more in the first or 8 meV in the second, and that gain is counted. One that runs out of steps may have up to 50 meV left. The size correction (after Kumagai and Oba) uses a static permittivity of 8.4 to 11.1 by axis.", "Each charge's spin was chosen at a k-point that splits degenerate levels, and in PBEsol unless another came close there, so a higher one may be the true one. Only its likeliest places were calculated, so a lower one may have been missed. Only the nearest neighbours are listed, so longer bonds may be left out.", "The remaining notes are on the crystal's structure and ground state.", "The gap in r²SCAN is typically 20 to 30% too narrow, by our tests."], "caution": "Some of these results are doubtful; see the notes after them.", "values": {"host_band_gap_eV": 5.19, "stable_charges": [1, 0, -2], "transition_levels": [{"charges": "+1/0", "above_valence_band_eV": 1.2, "below_conduction_band_eV": 3.99}, {"charges": "0/-2", "above_valence_band_eV": 3.37, "below_conduction_band_eV": 1.81}]}, "structure": {"cell": {"a": 12.003, "b": 2.954, "c": 5.724, "beta": 104.26}, "sites": [["Ga", "4i", 0.0915, 0, 0.2969], ["Al", "4i", 0.3399, 0, 0.1816], ["O", "4i", 0.1651, 0, 0.6174], ["O", "4i", 0.1751, 0, 0.0611], ["O", "4i", 0.4988, 0, 0.2409]], "relaxed_in": "r²SCAN", "starting_structure": "an ordered model of a disordered alloy, made by putting other elements into a structure from the Materials Project or the Crystallography Open Database and relaxing it with the learned potential PET-OMat"}, "ground_state": {"method": "r²SCAN", "program": "our DFT code", "energy_above_hull_meV_per_atom": 2, "magnetic_order": "none"}, "notes_on_the_results": {"notes": ["VASP then relaxed the perfect cell and five of the defect's structures in HSE06, on the same lattice. The perfect cell's atoms moved by up to 0.01 Å, which gained 0.04 eV, and the defect's structures were given the same moves beforehand. The valence-band top is the perfect cell's highest level, moved by r²SCAN's step from its k-point to the true top. The gap of 5.19 eV is HSE06's by our DFT code on r²SCAN's structure, plus the 0.05 eV by which relaxing widened it at the cell's k-point.", "With r²SCAN, VASP also relaxed the states that are stable or nearly so in a larger supercell, of 190 atoms whose images lie 13.1 Å apart, and corrected them likewise. That changed their energies by +0.02 eV at +2, −0.02 eV at +1, −0.07 eV at 0, −0.10 eV at −1 and −0.20 eV at −2. HSE06 wasn't run in that cell, and its energies at those charges are given the same changes.", "As the Fermi level rises through the gap, the defect's charge goes from +1 to 0, then −2. (+1/0) lies 1.20 eV above the valence-band top and 3.99 eV below the conduction-band bottom. (0/−2) lies 3.37 eV above the valence-band top and 1.81 eV below the conduction-band bottom. It takes more than one electron at once (negative U), and there the charge −1 lies 0.40 eV higher.", "Counting from the valence-band top, the study from r²SCAN's energies, in HSE06's gap of 5.14 eV on r²SCAN's structure, has (+1/0) at 1.27 eV; (0/−2) at 3.30 eV.", "At a charge of −2, it has 1 Al at 1.88 Å, 3 Ga at 1.99 to 2.10 Å and 2 O at 2.28 Å, and one O atom has moved 0.7 Å away from it. At a charge of 0, it has 1 O at 1.44 Å, and one O atom has moved 0.9 Å away from it. At a charge of +1, with one unpaired electron and 88% of the atoms' spin on two O, it has 1 O at 1.31 Å, and one O atom has moved 0.8 Å away from it.", "At a charge of +2 it can rearrange, but the best such structure that was found misses being stable by 0.15 eV where it comes nearest: it has 2 O at 1.37 to 1.47 Å, and one Ga atom has moved 1.0 Å away from it.", "The defect's own relaxation in HSE06 gained 0.37 eV at +2, 0.08 eV at +1, 0.02 eV at 0, 0.04 eV at −1 and 0.04 eV at −2.", "The following capture's numbers are only for information, and aren't settled, since one of its two states isn't counted as stable. At a charge of −2 the defect can capture a hole from the valence-band top, which frees 2.98 eV. The atoms then rearrange, by 11.0 amu^½ Å in mass-weighted distance, and give 2.02 eV to phonons, so the emission peaks at 0.96 eV. Of that relaxation, 0.35 eV is the correction for the cell's size, mostly for the ions' polarisation beyond it. The motion and its forces are only those within the cell. An atom moves by 1.5 Å or more, so that distance is too long if a like site lies nearer. By the forces that set off that motion, the phonons' mean energy is 47 meV, and so the Huang–Rhys factor is 43. That makes the band 0.72 eV wide at half its height in the cold, and 0.85 eV at 300 K. The two states' parabolas cross 0.11 eV up, which is the classical barrier to capture without light. Any error in HSE06's gap passes into these energies. This capture is at the level (−1/−2), 2.98 eV above the valence-band top and 2.21 eV below the conduction-band bottom. That isn't among the levels above, since the state at a charge of −1 misses being stable by 0.40 eV where it comes nearest. In that state, with one unpaired electron and 60% of the atoms' spin on one O, it has 2 Ga at 1.97 to 2.03 Å, 2 O at 2.05 to 2.07 Å and 1 Al at 2.31 Å.", "HSE06 often makes so wide a gap too narrow, by a few tenths of an eV or, in the widest, by over 2 eV, so levels may lie further from one edge or both than is given, and one just inside the true gap may be missed."]}, "run_times": {"this_property": ["Our DFT code, r²SCAN single point (10 atoms, 96 k-points): 6 s on 4 vCPUs (AMD EPYC).", "Our DFT code, HSE06 single point with band energies (10 atoms, 80 k-points, bands at 3 k-points): 32 s on 16 vCPUs (AMD EPYC).", "Our DFT code, r²SCAN single point with band energies (10 atoms, 200 k-points, bands at 4 k-points): 9 s on 4 vCPUs (AMD EPYC).", "Our DFT code, r²SCAN DFPT Γ-point phonons, permittivity and Born charges with their ground state (10 atoms, 96 k-points, further k-points of its own for the field's response): 14 s on 16 vCPUs (AMD EPYC).", "pydefect, finite-size charge corrections, 43 runs: 2 to 4 s each on 4 vCPUs, summing to 1.9 min.", "Its runs, timed or not, include those on the perfect crystal, and the semilocal search for the defect's structures."]}}